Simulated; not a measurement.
{"subject": "AlSb with Si on 1.56% of the Sb sites (2.7×10²⁰ cm⁻³)", "series": ["Dopants on 1.56% of the Sb sites of AlSb (2.7×10²⁰ cm⁻³)", "Si on Sb in AlSb"], "host": {"name": "AlSb", "space_group": "F-43m", "conventional_vectors_ang": {"a": [6.158, 0.0, 0.0], "b": [0.0, 0.0, 6.158], "c": [0.0, -6.158, 0.0]}, "about": "Its lattice was relaxed beforehand in our DFT code, with r²SCAN+rVV10.", "conduction_edge_at": "0.88 of the way from Γ to X", "valence_edge_at": "Γ"}, "cell": {"about": "One neutral dopant in a periodic cell with the undoped lattice, so the dopants form an ordered array, all of them substitutional, with no pairs, clusters or compensating defects. It doesn't show whether so much can be dissolved, or how much of it would be active in a real sample. In particular, one neutral dopant can't form a negative DX centre by taking another's electron.", "formula": "Al64Sb63Si", "nearest_dopants_apart_ang": 17.4, "vectors_ang": [[0.0, 12.316, 12.316], [12.316, 0.0, 12.316], [12.316, 12.316, 0.0]]}, "structure": {"method": "r²SCAN in VASP 6.6.1 (our patched build), on a k-mesh of 3×3×3, through Γ, with our own optimiser. PBEsol first relaxed 6 starts with no symmetry in a cell of 64 atoms: the dopant on its site, with its neighbours moved out or in, with a bond broken in either of two ways, and shaken. r²SCAN then relaxed the lowest few there, each with the symmetry that it nearly had, and the best once more with no symmetry and a bond stretched. The lowest, and up to three others that might be lower at this concentration, were then relaxed in this cell. A form with less symmetry is taken only if it's lower by about 0.03 eV. In r²SCAN, a dopant whose valence differs from the replaced atom's began with a moment, and unless one is given lost it, or was lower without it. A hybrid's own relaxation, which wasn't run, might trap a carrier that this leaves free.", "site": "Sb site, beside 4 Al", "point_group": "-43m", "keeps_the_site's_symmetry": true, "dopant's_move_ang": 0.0, "bonds_ang": ["Al 2.453", "Al 2.453", "Al 2.453", "Al 2.453"], "the_replaced_atom's_bonds_ang": ["Al 2.667", "Al 2.667", "Al 2.667", "Al 2.667"], "atoms_near_the_dopant_ang": ["Si 0.000 0.000 0.000", "Al -1.416 1.416 1.416", "Al -1.416 -1.416 -1.416", "Al 1.416 1.416 -1.416", "Al 1.416 -1.416 1.416"]}, "lattice_strain": {"method": "r²SCAN in VASP 6.6.1 (our patched build): the doped cell's stress, less the undoped cell's and corrected for the plane waves' cutoff and the forces left on its atoms, over the host's stiffness. This is the strain that would free the cell, to first order, averaged over the dopant's orientations. It includes the free carriers' own effect. The bands below are at the undoped lattice, and the gap's further change is the undoped host's under this strain, in r²SCAN.", "known_error": "Against measured lattices, for 17 dopants in Si, Ge, diamond, GaAs, GaSb and two oxides, the median error in the strain over the dopants' density was 0.25 Å³, or 9%, with every sign right, which passed our check. In those oxides, Nb's in SrTiO₃ was 1% too large, and Sn's in In₂O₃ 37% too small. It has no layered host.", "mean_linear_strain_percent": -0.126, "linear_strain_over_the_dopants'_density_ang3": -4.69, "gap's_further_change_eV": -0.005}, "bands": {"method": "Each method is a self-consistent run in VASP 6.6.1 (our patched build) on the structure above, with a Gaussian smearing of 0.08 eV and no spin–orbit coupling. Our own script unfolds its orbitals by projecting them on the host's Bloch states. A doped cell's band edge is where most of the weight of the host's edge state has gone, so the dopant's own states may lie in the gap beyond it. Where the dopant splits degenerate states, an edge or valley is the mean of those that fold onto one k-point of the cell. Changes are from the same cell with no dopant, and an edge's own shift is against the mean potential at the cores of the host's atoms beyond the dopant's neighbours. A share on an atom is that of the weight within all the atoms' spheres. Carriers count as free where over half of their orbital (or 35%, if that gives a whole number of them) lies on the host's few states nearest the edge, or nearly all on its nearest dozen, and the edge itself holds some. Two filled orbitals that share one such state evenly count as one. The plane waves reach 330 eV, with the PAW files Al_GW, Sb_GW and Si_GW. The undoped host's Fermi surface for that many carriers comes from fine k-meshes of its primitive cell, in the same method, at 0 K, and gives the rigid bands' values. The unfolded band's shift and slope at 4 pairs of k-points then give the values with the dopant, and those with the same carriers in a uniform background in its place. Those points lie away from the array's Bragg planes, on HSE06's surface for the nearest of 0.5, 1, 2 or 3 carriers in the cell. An ordered array also slows an orbital just by mixing in the host's states that it folds nearby, as a random alloy wouldn't. So the slope is divided by that which the same mixture of up to 14 of the nearest would have in the rigid bands. The Fermi level and the edges keep the array's repulsion between those states, except among nearly level ones, whose mean is taken. The optical mass is ne²/ε₀ωp², with ωp unscreened, so a measured plasma edge lies lower by about √ε∞. It has no enhancement by phonons. None of these functionals has the carriers' dynamical screening, which narrows a real doped crystal's gap, and only the hybrid has part of their exchange. The array folds host states near the valence edge onto each other, and the dopant's self-consistent potential mixes them. The scattering potential is the root-mean-square matrix element between those that first become nearly level, about 0.16 eV from the edge and 0.44 Å⁻¹ apart, times the cell's volume. Where a second band is nearly level at the same wavevector, the mean includes the element with it too, which may be zero by symmetry. In the Born approximation the rate of scattering between them goes as its square. It isn't a mobility, and says nothing of scattering between other states. It's left out where the dopant mixes them strongly with further levels.", "known_error": "The masses missed our check against measured plasma energies: for 10 pairs of host and dopant, HSE06's median error was 32%, and the meta-GGAs' 19 to 34%. In HSE06, Mo in In₂O₃ got no mass, and counts as a miss. P in Ge was within 1%, Sn in In₂O₃ about 10% too light, C in GaAs 45% too heavy, and Nb in SrTiO₃ 65% too light. Two labs' masses for Al in ZnO themselves differ by a factor of 1.8. The rise of the absorption edge, or of the Fermi level over the valence edge, missed our check: for 10 donors in oxides and GaN, HSE06's was always above the measured one, by a median of 0.24 eV, or 82%, and the meta-GGAs' by 0.23 to 0.29 eV. It had the right order in 39 of the 41 pairs of one lab's samples that differ by over 0.05 eV. The gap's narrowing by carriers missed our check: for Si in β-Ga₂O₃ and Zn in GaAs, HSE06 gave only about 12% of that inferred from measurements, and the meta-GGAs about 5%. In our tests on F in ZnO and Al in Si, a cutoff of 620 eV with finer grids moved the meta-GGAs' change of gap, Fermi level and mass by at most 1%. For Al in 54 atoms of Si, a finer k-mesh moved HSE06's by 3%, 1% and under 1%. The array's shape matters. For 147 dopants in two shapes of cell, scaled to one concentration, r²SCAN's change of gap differed by a median of 0.012 eV (28% of it), and for one in ten by over 0.04 eV, or more than its own size. Between two shapes of cell, for 120 donors and acceptors in r²SCAN, the dopant's effect on the Fermi level differed by a median of 0.006 eV (2% of its depth), and for one in ten by over 0.04 eV (9%). Its effect on the mass differed by under 4% of the mass for nine in ten.", "r²SCAN, a meta-GGA": {"k_mesh": "5×5×5, through Γ", "spin": "It was run without spin.", "outcome": "Each dopant gives 1 free hole to the host's valence band, or 2.7×10²⁰ cm⁻³.", "undoped_gap_eV": 1.469, "gap_change_eV": -0.019, "conduction_edge": {"shift_eV": 0.02, "weight_kept_percent": 100, "on_the_dopant_percent": 0.3}, "valence_edge": {"shift_eV": 0.039, "weight_kept_percent": 99, "on_the_dopant_percent": 1.4}, "next_valleys": [{"band": "conduction", "at": "L", "from_the_edge_when_undoped_eV": 0.229, "change_eV": -0.001}, {"band": "conduction", "at": "Γ", "from_the_edge_when_undoped_eV": 0.626, "change_eV": -0.002}], "free_holes": {"with_the_dopant": {"fermi_level_below_the_valence_edge_eV": 0.109, "fermi_level_below_the_conduction_edge_eV": 1.559, "optical_mass_in_electron_masses": 0.395, "unscreened_plasma_energy_eV": 0.967}, "undoped_in_a_uniform_background": {"gap_change_eV": 0.009, "fermi_level_below_the_valence_edge_eV": 0.11, "optical_mass_in_electron_masses": 0.391, "unscreened_plasma_energy_eV": 0.972}, "undoped_with_rigid_bands": {"fermi_level_below_the_valence_edge_eV": 0.11, "optical_mass_in_electron_masses": 0.39, "unscreened_plasma_energy_eV": 0.973, "states_at_the_fermi_level_per_eV_cm3": 3.7e+21}, "rigid_bands'_change_with_spin_orbit_coupling": {"fermi_level's_depth_eV": 0.101, "optical_mass_percent": 20}}, "band_at_the_fermi_surface": {"slope_over_the_undoped_band's": 0.99, "at_each_pair_of_k_points": [0.99, 0.99, 0.99, 0.99], "with_only_the_seven_nearest_put_down_to_the_array": 0.99, "with_the_array's_own_slowing": 0.98, "weight_kept_percent": 98, "on_the_dopant_percent": 1.5, "mostly_in_its_shell": "p", "on_the_replaced_atom_when_undoped_percent": 1.4}, "scattering_potential_for_holes_eV_ang3": 33.0}, "TASK, a meta-GGA made for band gaps": {"k_mesh": "5×5×5, through Γ", "spin": "It was run without spin.", "outcome": "Each dopant gives 1 free hole to the host's valence band, or 2.7×10²⁰ cm⁻³.", "undoped_gap_eV": 2.083, "gap_change_eV": -0.026, "conduction_edge": {"shift_eV": 0.019, "weight_kept_percent": 100, "on_the_dopant_percent": 0.4}, "valence_edge": {"shift_eV": 0.045, "weight_kept_percent": 98, "on_the_dopant_percent": 1.6}, "next_valleys": [{"band": "conduction", "at": "L", "from_the_edge_when_undoped_eV": 0.373, "change_eV": -0.001}, {"band": "conduction", "at": "Γ", "from_the_edge_when_undoped_eV": 0.956, "change_eV": 0.003}], "free_holes": {"with_the_dopant": {"fermi_level_below_the_valence_edge_eV": 0.113, "fermi_level_below_the_conduction_edge_eV": 2.17, "optical_mass_in_electron_masses": 0.39, "unscreened_plasma_energy_eV": 0.972}, "undoped_in_a_uniform_background": {"gap_change_eV": 0.01, "fermi_level_below_the_valence_edge_eV": 0.115, "optical_mass_in_electron_masses": 0.385, "unscreened_plasma_energy_eV": 0.979}, "undoped_with_rigid_bands": {"fermi_level_below_the_valence_edge_eV": 0.115, "optical_mass_in_electron_masses": 0.385, "unscreened_plasma_energy_eV": 0.979, "states_at_the_fermi_level_per_eV_cm3": 3.5e+21}}, "band_at_the_fermi_surface": {"slope_over_the_undoped_band's": 0.99, "at_each_pair_of_k_points": [0.98, 0.99, 0.98, 0.99], "with_only_the_seven_nearest_put_down_to_the_array": 0.99, "with_the_array's_own_slowing": 0.97, "weight_kept_percent": 98, "on_the_dopant_percent": 1.7, "mostly_in_its_shell": "p", "on_the_replaced_atom_when_undoped_percent": 1.4}, "scattering_potential_for_holes_eV_ang3": 35.0}, "LAK, a meta-GGA made for gaps and bonding": {"k_mesh": "5×5×5, through Γ", "spin": "It was run without spin.", "outcome": "Each dopant gives 1 free hole to the host's valence band, or 2.7×10²⁰ cm⁻³.", "undoped_gap_eV": 1.645, "gap_change_eV": -0.017, "conduction_edge": {"shift_eV": 0.022, "weight_kept_percent": 100, "on_the_dopant_percent": 0.3}, "valence_edge": {"shift_eV": 0.039, "weight_kept_percent": 99, "on_the_dopant_percent": 1.3}, "next_valleys": [{"band": "conduction", "at": "L", "from_the_edge_when_undoped_eV": 0.216, "change_eV": -0.002}, {"band": "conduction", "at": "Γ", "from_the_edge_when_undoped_eV": 0.706, "change_eV": -0.004}], "free_holes": {"with_the_dopant": {"fermi_level_below_the_valence_edge_eV": 0.113, "fermi_level_below_the_conduction_edge_eV": 1.741, "optical_mass_in_electron_masses": 0.4, "unscreened_plasma_energy_eV": 0.96}, "undoped_in_a_uniform_background": {"gap_change_eV": 0.007, "fermi_level_below_the_valence_edge_eV": 0.115, "optical_mass_in_electron_masses": 0.396, "unscreened_plasma_energy_eV": 0.966}, "undoped_with_rigid_bands": {"fermi_level_below_the_valence_edge_eV": 0.115, "optical_mass_in_electron_masses": 0.395, "unscreened_plasma_energy_eV": 0.966, "states_at_the_fermi_level_per_eV_cm3": 3.6e+21}}, "band_at_the_fermi_surface": {"slope_over_the_undoped_band's": 0.99, "at_each_pair_of_k_points": [0.99, 0.99, 0.99, 0.99], "with_only_the_seven_nearest_put_down_to_the_array": 0.99, "with_the_array's_own_slowing": 0.98, "weight_kept_percent": 98, "on_the_dopant_percent": 1.4, "mostly_in_its_shell": "p", "on_the_replaced_atom_when_undoped_percent": 1.3}, "scattering_potential_for_holes_eV_ang3": 31.0}, "no_result": {"HSE06": "It wasn't run in this cell."}, "agreement": "The methods agree on the number of free carriers. At the undoped lattice the gap narrows in r²SCAN, TASK and LAK. Against the rigid bands', the optical mass changes by no more than 8% in r²SCAN, TASK and LAK."}, "run_times": ["PBEsol relaxation of a doped cell in VASP, 6 runs (64 atoms): 178 to 543 s each on 8 vCPUs (AMD EPYC).", "r²SCAN relaxation of a doped cell in VASP (64 atoms): 450 s on 16 vCPUs (Intel Xeon).", "r²SCAN relaxation of a doped cell in VASP, 2 runs (64 to 128 atoms): 1,137 to 1,303 s each on 32 vCPUs (AMD EPYC).", "r²SCAN bands of the doped cell in VASP (128 atoms): 2,011 s on 32 vCPUs (Intel Xeon).", "r²SCAN stress of the doped cell in VASP (128 atoms): 3,667 s on 32 vCPUs (Intel Xeon).", "r²SCAN stress of the undoped cell in VASP (128 atoms): 3,010 s on 32 vCPUs (AMD EPYC).", "r²SCAN bands of the undoped cell in VASP (128 atoms): 3,658 s on 32 vCPUs (AMD EPYC).", "r²SCAN bands of the undoped cell with carriers in a uniform background in VASP (128 atoms): 2,061 s on 32 vCPUs (AMD EPYC).", "TASK bands of the doped cell in VASP (128 atoms): 2,595 s on 32 vCPUs (AMD EPYC).", "TASK bands of the undoped cell in VASP (128 atoms): 3,601 s on 32 vCPUs (Intel Xeon).", "TASK bands of the undoped cell with carriers in a uniform background in VASP (128 atoms): 2,432 s on 32 vCPUs (AMD EPYC).", "LAK bands of the doped cell in VASP (128 atoms): 1,816 s on 32 vCPUs (AMD EPYC).", "LAK bands of the undoped cell in VASP (128 atoms): 2,710 s on 32 vCPUs (AMD EPYC).", "LAK bands of the undoped cell with carriers in a uniform background in VASP (128 atoms): 2,952 s on 32 vCPUs (AMD EPYC)."]}